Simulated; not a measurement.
{"formula": "NaGa(NH2)4", "space_group": "P2_1/c", "property": "surface energy and band edges", "of": {"face": "(0 1 0)", "termination": "2 H, with H at 0.32 Å, Na (out of NaGaNH2) at 0.58 Å, H at 0.68 Å, half a plane of N6H4 at 0.99 Å, GaNH2 (out of NaGaNH2) at 1.47 Å and 2 H at 2.85 Å beneath it as cut"}, "method": {"name": "r²SCAN+rVV10 on a slab", "program": "dft"}, "notes": ["The cut isn't flat, but goes round some atoms.", "The cut breaks 4.3 Na–N (2.40 to 2.48 Å) bonds per nm², for the two new faces together.", "The slab is bare and stoichiometric. A learned potential (PET-OMat) chose its cut and starting positions, from which r²SCAN+rVV10 relaxed it, with its middle held.", "The remaining notes are on the crystal's structure and ground state.", "The gap in r²SCAN+rVV10 is typically 20 to 30% too narrow, by our tests."], "caution": "Some of these results are doubtful; see the notes after them.", "values": {"surface_energy_J_per_m2": null, "ionisation_energy_eV": null, "electron_affinity_eV": null}, "structure": {"cell": {"a": 7.211, "b": 5.69, "c": 13.078, "beta": 94.91}, "sites": [["Na", "4e", 0.1888, 0.3241, 0.1725], ["Ga", "4e", 0.2776, 0.6597, 0.3568], ["N", "4e", 0.0834, 0.7581, 0.4402], ["N", "4e", 0.2294, 0.7456, 0.2154], ["N", "4e", 0.2508, 0.177, 0.8555], ["N", "4e", 0.5266, 0.7521, 0.403], ["H", "4e", 0.1117, 0.5757, 0.9657], ["H", "4e", 0.0967, 0.6602, 0.5056], ["H", "4e", 0.191, 0.2366, 0.918], ["H", "4e", 0.0984, 0.6931, 0.6962], ["H", "4e", 0.3181, 0.8692, 0.1918], ["H", "4e", 0.3718, 0.2681, 0.8535], ["H", "4e", 0.53, 0.5729, 0.92], ["H", "4e", 0.4361, 0.1734, 0.0283]], "relaxed_in": "r²SCAN+rVV10", "starting_structure": "a calculated one from the Materials Project", "slab": {"atoms": 112, "thickness_A": 11.4, "surface_cell": {"a": 7.21, "b": 13.08, "gamma": 85.1}}}, "ground_state": {"method": "r²SCAN+rVV10", "program": "dft", "energy_above_hull_meV_per_atom": 1, "magnetic_order": "none"}, "notes_on_the_results": {"notes": ["More than 3.5 Å below the face, neighbouring atoms move 0.5 Å against each other as the slab relaxes, so it may no longer be a piece of this crystal. So its figures are unreliable, and none is given as a value.", "The remaining notes are on the crystal's structure and ground state.", "The crystal's relaxation moved far from the starting structure."], "on_the_method": {"known_error": "None applies, since it gives no value."}}, "run_times": {"this_property": ["The learned potential PET-OMat, first guess at the structure, which DFT may not use (56 atoms): 20 s on 4 vCPUs (AMD EPYC).", "The learned potential PET-OMat, screening and relaxations of candidate slabs, 5 runs: from 12 s (at most 128 atoms) to 18 min (at most 200 atoms, 6 faces) on 16 vCPUs, summing to 48 min.", "r²SCAN+rVV10 relaxation in a fixed cell, 5 runs (cell with vacuum): from 35 s (56 atoms, 9 k-points, 17 steps) to 2.3 min (112 atoms, 6 k-points, 27 steps) on 16 vCPUs (AMD EPYC), summing to 7.8 min.", "r²SCAN+rVV10 single point, 9 runs: from 10 s (56 atoms, 36 k-points) to 37 s (168 atoms, 6 k-points, cell with vacuum) on 16 vCPUs (AMD EPYC), summing to 2.9 min.", "r²SCAN+rVV10 single point with band energies, 3 runs: from 7 s (56 atoms, 18 k-points, bands at 1 k-point) to 69 s (168 atoms, 6 k-points, bands at 17 k-points, cell with vacuum) on 16 vCPUs (AMD EPYC), summing to 85 s.", "HSE06 single point with band energies (56 atoms, 12 k-points, bands at 1 k-point): 19 s on 16 vCPUs (AMD EPYC).", "HSE06 single point (112 atoms, 2 k-points, cell with vacuum): 44 s on 16 vCPUs (AMD EPYC).", "Together these used 16 vCPU-hours.", "These runs were for 4 cuts of its faces together."]}}